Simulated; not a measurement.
{"formula": "BaNb2Xe5F22", "space_group": "Fmmm", "property": "band gap under pressure", "method": {"name": "r²SCAN, from cells of slightly less and more volume with the shape and atoms relaxed, at 0 K", "program": "dft", "known_error": "In our tests of r²SCAN on nine mostly stiff crystals without moments, the gap's dE/d ln V was on average 1.0 eV from the measured one and its dE/dP 7 meV per GPa, though a soft crystal's error per GPa can be many times that."}, "notes": ["The slopes leave out spin–orbit coupling, which can change them.", "The remaining notes are on the crystal's structure and ground state.", "The gap of a halide in r²SCAN is typically 25 to 35% too narrow, by our tests."], "caution": "Some of these results are doubtful; see the notes after them.", "values": {"gap_slope_with_pressure_meV_per_GPa": -88.0, "gap_slope_with_log_volume_eV": 1.52, "least_direct_gap_slope_with_log_volume_eV": null, "hydrostatic_bulk_modulus_GPa": 17.3}, "structure": {"cell": {"a": 12.28, "b": 13.81, "c": 13.705}, "sites": [["Ba", "4a", 0, 0, 0], ["Nb", "8d", 0.25, 0, 0.25], ["Xe", "4b", 0, 0, 0.5], ["Xe", "8c", 0, 0.25, 0.25], ["Xe", "8e", 0.25, 0.25, 0], ["F", "8h", 0, 0.3547, 0], ["F", "16m", 0, 0.1786, 0.1216], ["F", "16n", 0.1234, 0, 0.1683], ["F", "16o", 0.185, 0.1161, 0], ["F", "32p", 0.1845, 0.0973, 0.3283]], "relaxed_in": "r²SCAN", "starting_structure": "a calculated one from the Materials Project"}, "ground_state": {"method": "r²SCAN", "program": "dft", "energy_above_hull_meV_per_atom": 0, "band_gap_eV": 3.42, "band_gap_with_spin_orbit_eV": 3.33, "magnetic_order": "none"}, "notes_on_the_results": {"notes": ["With 2% less and more volume (steps of 0.02 in ln V), and the shape and atoms relaxed, the pressure changes by +0.37 and −0.32 GPa, which is a bulk modulus of 17.3 GPa. Each 1% of volume changes a by 0.46%, b by 0.36% and c by 0.18%.", "The r²SCAN gap changes by −32 meV when squeezed and by +29 meV when stretched, so dE/d ln V is 1.52 eV and dE/dP is −88.0 meV per GPa.", "The least direct gap changes by −45 meV when squeezed and by +26 meV when stretched. Those make no single slope. The squeezed side alone gives a dE/d ln V of 2.25 eV and the stretched side 1.32, and neither counts as a result.", "In this method a strain lowers the structure's energy, so it is mechanically unstable, and these results are for it with its symmetry kept."]}, "run_times": {"this_property": ["r²SCAN relaxation in a fixed cell, 6 runs (30 atoms, 4×4×4 k-mesh): from 13 s (1 step) to 27 s (4 steps) on 16 vCPUs (AMD EPYC), summing to 1.9 min.", "r²SCAN single point with band energies, 3 runs (30 atoms, 16 k-points, bands at 35 k-points): 11 to 17 s each on 16 vCPUs (AMD EPYC), summing to 41 s.", "Together these used 41 vCPU-minutes."]}}